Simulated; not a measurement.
{"formula": "Ba5Hg", "space_group": "C2/m", "property": "magnetic ground state among collinear orders", "method": {"name": "r²SCAN", "program": "dft", "known_error": "On metals with no moment on V to Ni or in an f shell in our tests, it told rightly whether a magnet has a net moment or is an antiferromagnet in 4 of 7, gave moments to 7 of 18 that have no magnetic order, and made weak magnets' moments several times too large. Its competing phases and elements may have used any of our builds. Put on one zero, their energies agreed within 0.13 meV per atom in nine of ten, but about one magnetic run in fifty ended in another state."}, "notes": ["The moments are spins alone, and a site's is that within a sphere whose radius is about 0.4 of its atom's shortest bond.", "A label such as Ba1 counts that element's sites, in the structure's order.", "The values leave out spin–orbit coupling."], "caution": "Some of these results are doubtful; see the notes after them.", "values": {"magnetic_order": "antiferromagnetic", "kind_of_order_is_decided_in_this_method": false, "net_moment_μB_per_formula_unit": 0.0, "site_moments_μB": {"Ba1": [0.12, -0.12], "Ba3": [0.05, -0.05]}}, "structure": {"cell": {"a": 15.377, "b": 4.363, "c": 10.933, "beta": 114.3}, "sites": [["Ba", "2a", 0, 0, 0], ["Ba", "4i", 0.3381, 0, 0.2283], ["Ba", "4i", 0.3743, 0, 0.6239], ["Hg", "2c", 0, 0, 0.5]], "relaxed_in": "r²SCAN", "starting_structure": "a calculated one, made by putting other elements into a structure from the Materials Project or the Crystallography Open Database and relaxing it with the learned potential PET-OMat"}, "ground_state": {"method": "r²SCAN", "program": "dft", "energy_above_hull_meV_per_atom": 14}, "notes_on_the_results": {"notes": ["By their coarse meshes of k-points, the list's energies can be several meV off.", "The magnetic order is undecided, since the states that were compared may fill their orbitals differently. The values are for the one that ends lowest. Spins are parallel out to 4.36 Å, and opposed in all of the Ba1–Ba1 pairs at 7.99 Å and in none at 8.73 Å. Only some starts reach its moments, and DFT often gives such a metal moments that the real one lacks, so this one's may not be real.", "This is the lowest state found from five collinear starts. The list's distances and energies, per magnetic atom, are from rougher runs with fewer k-points, on the structure relaxed from parallel spins. With the two compared states relaxed and with the full k-points, this state lies 60 meV per magnetic atom below parallel spins. The list leaves out further states, from −38 up. The atoms that count as magnetic here are 1/5 of the Ba.", "Started afresh as the opposed orders were, parallel spins lie at −60 meV per magnetic atom too, with another filling of the orbitals. So the differences from parallel spins in the list aren't couplings of the spins, and the order is in doubt."]}}